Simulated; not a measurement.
{"material": "amorphous SiO₂/largely crystalline HfO₂ with an oxide layer of 75% Lu and 25% Nb", "family": "dipole layers between amorphous silica and largely crystalline hafnia", "design": {"dopant": "Lu", "codopant": "Nb", "share": 25}, "added_cations_1e14_per_cm2": {"Lu": 5.44, "Nb": 1.81}, "method": "Learned potentials made this structure. NEP89 quenched the two films, and PET-MAD relaxed them, and then, with every mass set to 25 u, melted the middle of the stack at 5000 K, held it at 3200 K for 4.5 ps, cooled it to 1400 K in 9 ps and then to 100 K, and relaxed it. r²SCAN at 500 eV (PAW, Γ point, dipole correction) then relaxed it for up to 12 steps, towards 0.12 eV/Å. Atoms tagged 0 stayed where the potentials put them, and those tagged 2 moved as one body. The undoped stacks' and crystalline oxides' values were calculated beforehand in the DFT code, with the same PAW files. A threshold shift is the vacuum step of a blank, which is the same stack with a layer of HfO₂, less this stack's.", "check_against_measurements": "This method missed its check: for six elements, differences between mean shifts were 0.32 V off, where 0.25 was allowed and predicting no change gives 0.44. That supports a large change's direction, and not its size. The other quantities are unchecked. No measured shift was compared for Lu. No measured shift was compared for Nb.", "limits": "There is no silicon channel, gate metal or fixed charge, and the layer was put at the interface by hand. The potentials have no explicit long-range electrostatics. PET-MAD's energies favour large dipoles more than r²SCAN's do, so it probably exaggerates differences between layers. The slab's free faces can set its gap. The melt's height is fixed by an assumed volume for each oxide, which the added thickness mostly repeats.", "note": "This is one small glass. Its step scatters from glass to glass by 0.6 to 1.2 V, depending on the layer, so only the mean of many is a prediction. A state's shares are as the DFT code divides it among the atoms, and another division would give other shares.", "zero_of_the_shifts": "The blank only adds HfO₂ to HfO₂, which should shift nothing, yet its vacuum step lies 0.26 ± 0.05 V from that of the stack with no layer, for an unknown cause. So the zero of these shifts is unsure by about that much, and those from the blank were mostly more negative than the measured ones. This layer's mean shift is negative from the blank and positive from the stack with no layer, so the calculation doesn't show which way it moves a threshold.", "threshold_shift_of_all_cells_V": {"mean": -0.088, "standard_error": 0.078, "cells": 126, "mean_from_the_stack_with_no_layer": 0.186}, "r2SCAN": {"vacuum_step_hafnia_less_silica_eV": -2.674, "slab_gap_eV": 3.068, "highest_filled_state_shares": {"O": 0.93, "Si": 0.03, "Hf": 0.0, "Lu": 0.04, "Nb": 0.0}, "lowest_empty_state_shares": {"O": 0.32, "Si": 0.0, "Hf": 0.06, "Lu": 0.02, "Nb": 0.6}, "threshold_shift_V": 1.584, "largest_force_left_eV_per_angstrom": 0.064, "dopants": {"Lu": {"effective_coordination_number": 5.14, "oxygen_bond_angstrom": 2.205, "share_of_its_oxygens_on_Si": 0.46, "share_of_its_oxygens_on_Hf": 0.5}, "Nb": {"effective_coordination_number": 4.87, "oxygen_bond_angstrom": 1.936, "share_of_its_oxygens_on_Si": 0.36, "share_of_its_oxygens_on_Hf": 0.45}}, "Si_O_Si_bridges": 40, "oxygens_on_one_Si": 16, "O_O_bonds": 0}, "structure_from_the_learned_potentials": {"cell_angstrom": [10.5, 10.5, 29.0], "elements": "O O O Si O O Si Si O O O O O O Si O O Si Si O O O Si O O Si Si Si Si O O O Si Si O O O O O O O O O Si O Si O O O O O O Si Si Si O Si O Si O Si O O Si O Si Si O O O O O O O Hf Hf O O O Hf O O O Hf O Hf Hf O O O O Hf O Hf O O Hf O Hf O Hf O O Hf O Hf O O O O O O Hf O O O O Hf Hf Hf O O O O O Hf O Hf O O O Hf Hf Hf O O Hf O Hf O O O O O O Lu O O Lu Lu O O Lu Nb O O O O O O Nb O O Lu O Lu", "tags": "0101010001001100011110011111000000101000011100110011001110000000111100112121111221111222211111112111122221221222211122112221111212112112212211211111111111111111111111", "positions_angstrom": [[1.491, 1.993, 8.717], [2.255, 4.365, 10.042], [9.067, 2.102, 5.211], [6.472, 8.94, 10.554], [9.126, 8.83, 7.368], [4.247, 5.643, 11.456], [10.117, 4.784, 8.092], [3.852, 3.66, 6.38], [1.049, 8.034, 7.435], [5.001, 8.511, 10.055], [8.272, 7.332, 5.368], [5.706, 0.946, 7.938], [7.371, 2.075, 9.706], [0.168, 10.239, 8.813], [5.2, 6.271, 6.994], [8.322, 10.027, 5.173], [3.523, 3.583, 7.94], [0.867, 0.838, 9.777], [9.636, 4.357, 14.953], [8.421, 3.985, 11.316], [0.774, 10.264, 13.877], [2.605, 4.09, 5.467], [10.39, 8.672, 8.371], [1.93, 10.382, 10.606], [9.253, 9.58, 11.78], [7.35, 2.774, 11.182], [5.267, 10.263, 13.044], [4.977, 4.432, 12.284], [1.323, 4.971, 5.842], [8.034, 4.657, 5.564], [4.728, 7.453, 5.988], [4.507, 6.543, 8.442], [7.152, 0.854, 8.689], [3.943, 8.838, 6.284], [2.692, 7.153, 10.026], [4.949, 4.838, 6.29], [10.139, 4.866, 9.646], [9.481, 3.463, 7.388], [6.614, 1.457, 5.492], [8.233, 0.871, 7.47], [0.058, 4.29, 5.102], [7.171, 9.951, 9.506], [0.801, 7.913, 17.231], [3.867, 7.847, 9.112], [1.112, 4.947, 7.47], [1.286, 8.006, 5.823], [0.028, 1.707, 10.93], [3.542, 2.222, 10.372], [4.82, 10.1, 5.857], [6.773, 6.34, 7.255], [9.558, 6.957, 12.089], [10.032, 7.902, 9.72], [9.26, 3.594, 5.771], [5.319, 1.043, 6.347], [2.719, 3.016, 9.209], [7.574, 7.706, 10.756], [3.583, 2.05, 12.014], [9.29, 6.03, 7.453], [9.034, 8.709, 5.744], [0.013, 8.662, 5.094], [8.076, 6.075, 6.371], [2.578, 8.879, 5.434], [1.52, 6.485, 5.345], [8.101, 0.973, 5.847], [9.421, 2.729, 15.011], [2.71, 5.739, 10.881], [9.2, 8.152, 11.078], [1.61, 5.547, 12.058], [3.565, 8.89, 7.863], [4.25, 2.17, 5.951], [6.311, 9.543, 12.023], [7.709, 1.728, 12.337], [6.861, 5.31, 23.199], [1.718, 3.479, 19.688], [4.149, 5.548, 23.299], [4.761, 9.128, 19.523], [3.176, 8.732, 18.176], [10.225, 2.83, 17.598], [5.234, 7.248, 19.131], [4.266, 1.645, 23.338], [8.173, 0.196, 23.341], [1.871, 8.052, 15.001], [7.475, 4.069, 19.992], [0.33, 9.348, 15.661], [9.643, 7.805, 15.088], [6.931, 7.238, 22.513], [1.367, 3.504, 21.73], [5.228, 7.26, 23.732], [10.447, 3.428, 23.318], [9.802, 7.544, 19.488], [4.566, 7.035, 15.448], [9.068, 6.977, 16.974], [7.164, 7.457, 16.342], [1.295, 8.294, 19.098], [8.067, 1.368, 21.017], [4.845, 0.74, 18.893], [9.524, 9.018, 23.134], [7.743, 6.195, 18.474], [5.9, 5.384, 18.812], [7.115, 7.166, 13.776], [3.553, 2.272, 19.042], [7.99, 7.996, 23.906], [8.276, 6.12, 21.368], [9.139, 5.047, 22.893], [5.656, 1.894, 21.906], [0.568, 1.425, 18.879], [2.68, 2.054, 22.257], [4.86, 5.335, 21.484], [1.921, 6.816, 20.157], [2.295, 4.96, 22.736], [2.944, 10.437, 23.498], [8.448, 8.951, 21.424], [6.351, 3.816, 21.751], [0.628, 4.752, 15.524], [3.352, 9.342, 21.075], [10.283, 5.446, 18.034], [10.222, 6.707, 23.379], [4.139, 8.874, 22.968], [3.015, 7.428, 16.52], [6.226, 6.005, 15.304], [4.596, 3.595, 23.813], [5.457, 10.455, 23.459], [7.984, 3.235, 22.797], [2.322, 0.902, 19.852], [8.863, 8.973, 17.432], [9.148, 5.508, 19.663], [8.491, 5.242, 15.705], [9.351, 1.739, 22.676], [7.409, 1.86, 16.955], [0.172, 0.29, 23.286], [5.119, 3.475, 19.502], [8.794, 9.437, 19.362], [6.793, 0.055, 21.833], [1.323, 4.28, 17.392], [0.446, 0.39, 17.037], [2.842, 7.288, 23.194], [1.653, 0.158, 21.765], [2.441, 2.518, 17.463], [1.259, 6.765, 21.987], [5.764, 8.709, 21.565], [0.237, 1.777, 21.135], [10.484, 5.034, 21.275], [0.801, 8.734, 22.102], [0.318, 9.966, 19.798], [5.745, 4.93, 16.987], [7.518, 8.9, 14.862], [1.369, 8.221, 12.265], [6.793, 9.988, 19.649], [9.488, 0.827, 12.835], [0.102, 3.972, 11.364], [5.926, 10.187, 14.478], [2.265, 1.429, 12.661], [0.643, 6.738, 13.561], [9.133, 1.498, 16.524], [9.01, 0.909, 18.655], [5.956, 4.924, 13.47], [5.947, 3.643, 11.249], [4.906, 1.189, 12.363], [9.709, 4.824, 13.392], [3.826, 9.458, 12.988], [2.076, 9.862, 12.46], [9.048, 0.089, 15.124], [2.702, 5.675, 17.313], [7.797, 5.825, 12.324], [3.766, 3.489, 12.749], [6.914, 1.748, 19.043]]}, "structure_after_r2SCAN": {"cell_angstrom": [10.5, 10.5, 29.0], "elements": "O O O Si O O Si Si O O O O O O Si O O Si Si O O O Si O O Si Si Si Si O O O Si Si O O O O O O O O O Si O Si O O O O O O Si Si Si O Si O Si O Si O O Si O Si Si O O O O O O O Hf Hf O O O Hf O O O Hf O Hf Hf O O O O Hf O Hf O O Hf O Hf O Hf O O Hf O Hf O O O O O O Hf O O O O Hf Hf Hf O O O O O Hf O Hf O O O Hf Hf Hf O O Hf O Hf O O O O O O Lu O O Lu Lu O O Lu Nb O O O O O O Nb O O Lu O Lu", "tags": "0101010001001100011110011111000000101000011100110011001110000000111100112121111221111222211111112111122221221222211122112221111212112112212211211111111111111111111111", "positions_angstrom": [[1.491, 1.993, 8.717], [2.244, 4.349, 10.02], [9.067, 2.102, 5.211], [6.44, 8.948, 10.552], [9.126, 8.83, 7.368], [4.221, 5.622, 11.426], [10.117, 4.784, 8.092], [3.852, 3.66, 6.38], [1.049, 8.034, 7.435], [4.969, 8.517, 10.067], [8.272, 7.332, 5.368], [5.706, 0.946, 7.938], [7.37, 2.096, 9.661], [0.143, 10.242, 8.803], [5.2, 6.271, 6.994], [8.322, 10.027, 5.173], [3.523, 3.583, 7.94], [0.867, 0.831, 9.747], [9.57, 4.323, 14.823], [8.403, 3.952, 11.244], [0.716, 10.273, 13.795], [2.605, 4.09, 5.467], [10.39, 8.672, 8.371], [1.945, 10.376, 10.548], [9.179, 9.564, 11.742], [7.32, 2.765, 11.135], [5.197, 10.227, 13.028], [4.936, 4.388, 12.223], [1.323, 4.971, 5.842], [8.034, 4.657, 5.564], [4.728, 7.453, 5.988], [4.507, 6.543, 8.442], [7.152, 0.854, 8.689], [3.943, 8.838, 6.284], [2.669, 7.142, 9.998], [4.949, 4.838, 6.29], [10.144, 4.897, 9.643], [9.481, 3.463, 7.388], [6.614, 1.457, 5.492], [8.233, 0.871, 7.47], [0.058, 4.29, 5.102], [7.151, 9.974, 9.535], [0.689, 7.835, 17.057], [3.855, 7.846, 9.103], [1.112, 4.947, 7.47], [1.286, 8.006, 5.823], [0.011, 1.68, 10.9], [3.546, 2.207, 10.347], [4.82, 10.1, 5.857], [6.773, 6.34, 7.255], [9.471, 6.932, 12.035], [10.029, 7.89, 9.708], [9.26, 3.594, 5.771], [5.319, 1.043, 6.347], [2.719, 3.006, 9.196], [7.534, 7.704, 10.685], [3.556, 2.015, 11.98], [9.29, 6.03, 7.453], [9.034, 8.709, 5.744], [0.013, 8.662, 5.094], [8.076, 6.075, 6.371], [2.578, 8.879, 5.434], [1.52, 6.485, 5.345], [8.101, 0.973, 5.847], [9.361, 2.693, 14.87], [2.688, 5.729, 10.841], [9.158, 8.141, 11.033], [1.589, 5.542, 12.016], [3.565, 8.89, 7.863], [4.25, 2.17, 5.951], [6.292, 9.5, 12.056], [7.647, 1.719, 12.294], [6.753, 5.211, 22.988], [1.625, 3.404, 19.49], [4.041, 5.448, 23.088], [4.65, 9.06, 19.314], [3.046, 8.686, 18.009], [10.13, 2.795, 17.444], [5.122, 7.194, 18.905], [4.157, 1.545, 23.128], [8.065, 0.096, 23.13], [1.8, 8.045, 14.862], [7.379, 3.942, 19.794], [0.244, 9.322, 15.521], [9.561, 7.775, 14.94], [6.822, 7.138, 22.302], [1.259, 3.404, 21.519], [5.119, 7.161, 23.521], [10.338, 3.328, 23.107], [9.664, 7.475, 19.253], [4.486, 6.981, 15.294], [8.994, 6.937, 16.819], [7.095, 7.43, 16.19], [1.165, 8.216, 18.912], [7.975, 1.256, 20.814], [4.741, 0.646, 18.632], [9.415, 8.918, 22.923], [7.619, 6.1, 18.295], [5.779, 5.31, 18.631], [7.021, 7.109, 13.638], [3.463, 2.168, 18.806], [7.881, 7.896, 23.695], [8.168, 6.021, 21.157], [9.031, 4.948, 22.682], [5.548, 1.794, 21.695], [0.48, 1.382, 18.689], [2.571, 1.954, 22.046], [4.751, 5.235, 21.273], [1.811, 6.73, 19.952], [2.187, 4.86, 22.525], [2.836, 10.337, 23.287], [8.34, 8.852, 21.213], [6.243, 3.716, 21.54], [0.564, 4.711, 15.386], [3.242, 9.263, 20.876], [10.212, 5.387, 17.872], [10.114, 6.608, 23.168], [4.03, 8.775, 22.757], [2.943, 7.397, 16.356], [6.151, 5.97, 15.167], [4.488, 3.495, 23.602], [5.349, 10.356, 23.248], [7.876, 3.135, 22.586], [2.234, 0.83, 19.65], [8.782, 8.961, 17.251], [9.025, 5.394, 19.452], [8.428, 5.195, 15.592], [9.242, 1.64, 22.465], [7.304, 1.831, 16.771], [0.063, 0.19, 23.075], [5.023, 3.366, 19.316], [8.696, 9.402, 19.168], [6.685, -0.045, 21.622], [1.262, 4.24, 17.23], [0.358, 0.351, 16.882], [2.734, 7.188, 22.983], [1.544, 0.058, 21.554], [2.335, 2.453, 17.259], [1.15, 6.665, 21.776], [5.655, 8.609, 21.354], [0.129, 1.697, 20.93], [10.372, 4.933, 21.064], [0.692, 8.634, 21.891], [0.219, 9.904, 19.616], [5.632, 4.855, 16.822], [7.448, 8.858, 14.681], [1.25, 8.242, 12.166], [6.687, 9.923, 19.449], [9.442, 0.825, 12.759], [0.084, 3.942, 11.324], [5.814, 10.157, 14.484], [2.233, 1.395, 12.614], [0.563, 6.725, 13.464], [9.031, 1.463, 16.371], [8.907, 0.878, 18.464], [5.929, 4.845, 13.407], [5.915, 3.634, 11.176], [4.873, 1.152, 12.335], [9.655, 4.802, 13.281], [3.776, 9.401, 12.933], [2.037, 9.842, 12.397], [8.957, 0.058, 14.98], [2.628, 5.641, 17.143], [7.697, 5.804, 12.152], [3.734, 3.453, 12.716], [6.788, 1.681, 18.838]]}, "run_times": ["melt and quench of 2 cells with the learned potential PET-MAD, 64 runs (166 atoms): 3,004 to 6,030 s each on 4 vCPUs (AMD EPYC).", "r²SCAN relaxation, 127 runs (166 atoms): 113 to 1,209 s each on 16 vCPUs (AMD EPYC, Intel Xeon).", "HSE06 single point, 4 runs (166 atoms): 428 to 587 s each on 16 vCPUs (AMD EPYC)."]}